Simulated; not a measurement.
{"fragment": "SiH2Cl", "formula": "SiH2Cl", "covered_by": "CO*, 10 in the cell, or 8.6 a nm²", "face": "NiSi(111)", "about": "Part of a network of reactions for the thermal atomic layer deposition of NiSi on itself. The slab was cut from the crystal at rev-vdW-DF2's lattice (a = 5.156, b = 3.364, c = 5.600 Å), and is 8.2 Å thick, with its lowest 57% of atoms held and Ni and Si outermost. In rev-vdW-DF2 it had the lowest surface energy, by only 1 to 3%, of 39 endings of 9 low-index faces that aren't polar, each in its smallest cell, at chemical potentials midway between those of the film's equilibria with its two neighbouring solids. In rev-vdW-DF2's tests of this slab with Cl, CO and an adatom, a finer k-mesh than the energies' moved an energy of adsorption by up to 0.01 eV (0.8%), a wider cell (where the site was the same) by 0.009 eV (0.7%), and more held layers by 0.03 eV (2.3%), where the percentages are of those energies' mean size.", "method": "Plane-wave PAW DFT in our DFT code. rev-vdW-DF2 made the structures and vibrations, from starts that learned potentials proposed, and r²SCAN+rVV10, optB88-vdW and RPBE are single points on those structures. optB88-vdW is close kin to rev-vdW-DF2, so their agreement shows little. RPBE has no dispersion, so it binds large fragments too weakly, to the slab and to each other. A star marks what is adsorbed. Energies are electronic, with no zero-point energy unless they say so. PET-MAD ran with D3 dispersion. The slab is Ni42Si48, with its lowest 51 atoms held, in a cell of 1.16 nm² by 25 Å, with a dipole correction. Its k-mesh is 2×2 shifted for structures and 3×3 shifted for energies, which are extrapolated from a Gaussian smearing of 0.2 eV. Each energy had a search for lower electronic states. rev-vdW-DF2's also tested for a magnet, and the other methods have spin only where it found one. In a bond or a structure the slab's atoms are marked (s) and the layer's (l), and z is from the slab's highest atom under the layer alone. Atoms count as bonded within 1.22 times the sum of their covalent radii plus 0.1 Å, and hollows of different stacking aren't told apart. Wavenumbers are with the slab held still, so by the reduced mass the stretch of a bond to one of its atoms is too low, by up to about half where that atom is much the lighter. The layer is held still too, so the stretch of a heavy atom's bond to one of its light atoms can be several times too low. The layer's copies are spectators, and whatever the equation names is added to them. Every structure has that same count, which stay whole on the slab but are arranged anew, and its energy is taken against the layer alone, as its own search arranged it, which needn't be the lowest way. What is added can squeeze the spectators into the rest of a small cell, which can cost more than on a wide face at this coverage. Only a metal atom that is added, bare or in a complex, may bond to spectators, and not if one of its ligands is their like. Any other bond to one counts as another species, and so as another step. Whether such a layer would form, or last at a process's temperature, isn't tested here.", "the_layer_alone_in_rev-vdW-DF2": {"copies_by_their_bonds": {"C to 1 Ni": 6, "C to 2 Si": 2, "C to 1 Ni and 3 Si; O to 1 Si": 2}, "it_rebuilds_the_face": "It moves atoms of the slab by up to about 0.8 Å."}, "known_errors": ["Against 9 binding energies of H, O and small molecules on Ru, Rh and Ir, derived from measurements, the mean absolute error was 0.33 eV (29% of the mean size) in rev-vdW-DF2, 0.49 (43%) in r²SCAN+rVV10, 0.33 (29%) in optB88-vdW and 0.29 (25%) in RPBE. In rev-vdW-DF2, all of them were too strong. RPBE's error is mostly that of NH₃ and two alkanes, which it binds too weakly or not at all. In rev-vdW-DF2, 7 differences between them of over 0.2 eV (0.61 on average) were 25% off, and 100% had the right sign. So rev-vdW-DF2 missed our pass mark (0.2 eV and 25%, with differences under 50% off and 85% right in sign). Trends between faces are barely tested. No measured case had a halogen, a precursor or a large ligand, or was on Mo or a compound.", "That check is of clean faces. Among spectators only two values were checked, water's binding among O on Ru and CO's barrier to burning among O on Rh (with 0.44 of a layer, against the measured 0.5), and the mean absolute error was 0.18 eV (20% of the mean size) in rev-vdW-DF2, 0.33 (37%) in r²SCAN+rVV10, 0.18 (21%) in optB88-vdW and 0.27 (30%) in RPBE. These are too few for a pass.", "A lower arrangement may exist. A fragment that is no step's reactant has seldom had such a start.", "Of 161 random states and tops on covered faces, a search twice as long from another seed found one lower by over 0.1 eV for 29 (18%), by 1.12 eV at most, and only a higher one for 25. It found one for 1 of the 2 that had none.", "In 14 random cases with no spin in the narrower cells, VASP's r²SCAN+rVV10 gave the saddles' heights over their two ends within 0.008 eV of this program's on average (1.0% of their mean size), and 0.04 eV at worst."], "search": "The learned potential PET-MAD relaxed 118 starts, and then 64 changes to the lowest. Some were set aside, as it bonded to a spectator (24 starts); two spectators came within bonding distance (6 starts); it broke up (3 starts); a spectator rose out of contact with the slab (2 starts). Another learned potential relaxed the lowest again. DFT relaxed 3 of the proposed structures.", "reaction": "SiH4(g) + HCl(g) → SiH2Cl* + 1.5 H2(g)", "its_energy_eV": {"covered": {"rev-vdW-DF2": -1.08, "r²SCAN+rVV10": -1.06, "optB88-vdW": -1.17, "RPBE": -0.07, "range": "1.10 eV, 130% of their mean size (0.11 eV without RPBE)", "signs": "agree"}, "clean": {"rev-vdW-DF2": -1.77, "r²SCAN+rVV10": -1.88, "optB88-vdW": -1.83, "RPBE": -1.18}}, "rise_from_the_clean_face_eV": {"rev-vdW-DF2": 0.68, "r²SCAN+rVV10": 0.82, "optB88-vdW": 0.66, "RPBE": 1.11, "range": "0.45 eV, 55% of their mean size (0.16 eV without RPBE)", "signs": "agree"}, "in_rev-vdW-DF2": {"bonded": "Si to 1 Si", "bonded_on_the_clean_face": "Si to 1 Si", "bonds_to_the_slab_Å": {"Si1–Si(s)": [2.37]}, "own_bonds_Å": {"Si1–H2": 1.49, "Si1–H3": 1.49, "Si1–Cl4": 2.07}, "bader_charge_e": 0.1, "bader_charges_e": {"Si1": 2.07, "H2": -0.63, "H3": -0.62, "Cl4": -0.73}, "work_function_eV": {"the_layer_alone": 5.61, "with_it": 5.64}, "wavenumbers_cm-1": "65 67 110 136 282 454 525 676 777 896 2158 2186", "to_the_nearest_spectators_Å": ["Cl4–O(l) 3.12", "H2–C(l) 3.28", "Cl4–O(l) 3.39"], "structure_Å": "Si1 0.00 0.00 2.16; H2 -0.99 1.10 1.98; H3 1.10 0.46 3.05; Cl4 -0.93 -1.60 3.08; Si(s) 0.82 -0.58 0.01; O(l) -1.95 -4.29 1.87; C(l) -2.75 3.82 1.49; O(l) -4.12 -2.46 2.33"}, "run_times": ["a search for a fragment's layers with the learned potential PET-MAD (132 atoms): 4,384 s on 16 vCPUs (AMD EPYC).", "anneals by molecular dynamics, and relaxations with a learned potential, and not DFT (110 atoms): 133 s on one shared H100.", "relaxations with a learned potential, and not DFT, 2 runs (110 to 114 atoms): 2 to 4 s each on one shared H100.", "rev-vdW-DF2 relaxation of a slab in our DFT code, 8 runs (110 to 114 atoms): 96 to 243 s each on 16 vCPUs (AMD EPYC, Intel Xeon).", "rev-vdW-DF2 single point on a slab in our DFT code, with a search for lower electronic states, 3 runs (110 to 114 atoms): 34 to 768 s each on 16 vCPUs (AMD EPYC, Intel Xeon).", "a search for a fragment's poses with the learned potential PET-MAD (94 atoms): 225 s on 16 vCPUs (AMD EPYC).", "a search for a fragment's poses among spectators with the learned potential PET-MAD (114 atoms): 965 s on 16 vCPUs (Intel Xeon).", "r²SCAN+rVV10 single point on a slab in our DFT code, with a search for lower electronic states, 2 runs (110 to 114 atoms): 182 to 395 s each on 16 vCPUs (AMD EPYC, Intel Xeon).", "optB88-vdW single point on a slab in our DFT code, with a search for lower electronic states, 2 runs (110 to 114 atoms): 83 to 251 s each on 16 vCPUs (AMD EPYC, Intel Xeon).", "RPBE single point on a slab in our DFT code, with a search for lower electronic states, 2 runs (110 to 114 atoms): 45 to 106 s each on 16 vCPUs (AMD EPYC, Intel Xeon).", "rev-vdW-DF2 force constants of an adsorbate by finite differences in our DFT code (114 atoms): 607 s on 16 vCPUs (Intel Xeon)."]}